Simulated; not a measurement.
{"fragment": "H", "formula": "H", "covered_by": "O*, 16 in the cell, or 12.9 a nm²", "face": "tetragonal WSi₂(112)", "about": "Part of a network of reactions for the thermal atomic layer deposition of WSi2 on itself. The slab was cut from the crystal at rev-vdW-DF2's lattice (a = 3.226, c = 7.858 Å), and is 8.4 Å thick, with its lowest 57% of atoms held and Si outermost. In rev-vdW-DF2 it had the lowest surface energy of 19 endings of 9 low-index faces that aren't polar, each in its smallest cell, at chemical potentials midway between those of the film's equilibria with its two neighbouring solids. In rev-vdW-DF2's tests of this slab with Cl, CO and an adatom, a finer k-mesh than the energies' moved an energy of adsorption by up to 0.005 eV (0.3%), a wider cell (where the site was the same) by 0.04 eV (2.4%), and more held layers by 0.09 eV (5.5%), where the percentages are of those energies' mean size. Its outer atoms shift off their symmetric places, in patterns that lie within 0.02 eV a cell of one another. The film is taken to be this form of the crystal, though it may grow in another, or be amorphous.", "method": "Plane-wave PAW DFT in our DFT code. rev-vdW-DF2 made the structures and vibrations, from starts that learned potentials proposed, and r²SCAN+rVV10, optB88-vdW and RPBE are single points on those structures. optB88-vdW is close kin to rev-vdW-DF2, so their agreement shows little. RPBE has no dispersion, so it binds large fragments too weakly, to the slab and to each other. A star marks what is adsorbed. Energies are electronic, with no zero-point energy unless they say so. PET-MAD ran with D3 dispersion. The slab is W24Si60, with its lowest 48 atoms held, in a cell of 1.24 nm² by 22.5 Å, with a dipole correction. Its k-mesh is 2×2 shifted for structures and 3×3 for energies, which are extrapolated from a Gaussian smearing of 0.2 eV. Each energy had a search for lower electronic states. rev-vdW-DF2's also tested for a magnet, and the other methods have spin only where it found one. In a bond or a structure the slab's atoms are marked (s) and the layer's (l), and z is from the slab's highest atom under the layer alone. Atoms count as bonded within 1.22 times the sum of their covalent radii plus 0.1 Å, and hollows of different stacking aren't told apart. Wavenumbers are with the slab held still, so by the reduced mass the stretch of a bond to one of its atoms is too low, by up to about half where that atom is much the lighter. The layer is held still too, so the stretch of a heavy atom's bond to one of its light atoms can be several times too low. The layer's copies are spectators, and whatever the equation names is added to them. Every structure has that same count, which stay whole on the slab but are arranged anew, and its energy is taken against the layer alone, as its own search arranged it, which needn't be the lowest way. What is added can squeeze the spectators into the rest of a small cell, which can cost more than on a wide face at this coverage. Only a metal atom that is added, bare or in a complex, may bond to spectators, and not if one of its ligands is their like. Any other bond to one counts as another species, and so as another step. Whether such a layer would form, or last at a process's temperature, isn't tested here.", "the_layer_alone_in_rev-vdW-DF2": {"copies_by_their_bonds": {"O to 2 Si": 12, "O to 2 Si and 1 W": 3, "O to 1 Si and 1 W": 1}, "copies_under_a_slab_atom": 3, "it_rebuilds_the_face": "It moves atoms of the slab by up to about 1.7 Å."}, "known_errors": ["Against 9 binding energies of H, O and small molecules on Ru, Rh and Ir, derived from measurements, the mean absolute error was 0.33 eV (29% of the mean size) in rev-vdW-DF2, 0.49 (43%) in r²SCAN+rVV10, 0.33 (29%) in optB88-vdW and 0.29 (25%) in RPBE. In rev-vdW-DF2, all of them were too strong. RPBE's error is mostly that of NH₃ and two alkanes, which it binds too weakly or not at all. In rev-vdW-DF2, 7 differences between them of over 0.2 eV (0.61 on average) were 25% off, and 100% had the right sign. So rev-vdW-DF2 missed our pass mark (0.2 eV and 25%, with differences under 50% off and 85% right in sign). Trends between faces are barely tested. No measured case had a halogen, a precursor or a large ligand, or was on Mo or a compound.", "That check is of clean faces. Among spectators only two values were checked, water's binding among O on Ru and CO's barrier to burning among O on Rh (with 0.44 of a layer, against the measured 0.5), and the mean absolute error was 0.18 eV (20% of the mean size) in rev-vdW-DF2, 0.33 (37%) in r²SCAN+rVV10, 0.18 (21%) in optB88-vdW and 0.27 (30%) in RPBE. These are too few for a pass.", "A lower arrangement may exist. A fragment that is no step's reactant has seldom had such a start.", "Of 161 random states and tops on covered faces, a search twice as long from another seed found one lower by over 0.1 eV for 29 (18%), by 1.12 eV at most, and only a higher one for 25. It found one for 1 of the 2 that had none.", "In 14 random cases with no spin in the narrower cells, VASP's r²SCAN+rVV10 gave the saddles' heights over their two ends within 0.008 eV of this program's on average (1.0% of their mean size), and 0.04 eV at worst."], "search": "The learned potential PET-MAD relaxed 124 starts, and then 64 changes to the lowest. Some were set aside, as it bonded to a spectator (9 starts); one of the slab's atoms left its site (2 starts). Another learned potential relaxed the lowest again. DFT relaxed 5 of the proposed structures.", "reaction": "0.5 H2(g) → H*", "its_energy_eV": {"covered": {"rev-vdW-DF2": -0.42, "r²SCAN+rVV10": -0.6, "optB88-vdW": -0.33, "RPBE": -0.31, "range": "0.29 eV, 70% of their mean size (0.27 eV without RPBE)", "signs": "agree"}, "clean": {"rev-vdW-DF2": -0.57, "r²SCAN+rVV10": -0.68, "optB88-vdW": -0.58, "RPBE": -0.52}}, "rise_from_the_clean_face_eV": {"rev-vdW-DF2": 0.16, "r²SCAN+rVV10": 0.08, "optB88-vdW": 0.25, "RPBE": 0.21, "range": "0.17 eV, 97% of their mean size (0.17 eV without RPBE)", "signs": "agree"}, "in_rev-vdW-DF2": {"bonded": "H to 1 W", "bonded_on_the_clean_face": "H to 1 Si", "bonds_to_the_slab_Å": {"H1–W(s)": [1.76]}, "bader_charge_e": -0.31, "work_function_eV": {"the_layer_alone": 5.9, "with_it": 5.85}, "wavenumbers_cm-1": "369 563 1820", "to_the_nearest_spectators_Å": ["H1–O(l) 2.29", "H1–O(l) 2.73", "H1–O(l) 2.89"], "structure_Å": "H1 0.00 0.00 -0.38; W(s) -0.48 0.83 -1.85; O(l) 1.99 0.51 0.65; O(l) -0.09 2.33 1.05; O(l) -1.54 -2.45 -0.28"}, "notes_on_the_results": {"doubts": ["H*, with the layer, moves an atom of the slab by about 1.67 Å, so it doesn't simply lie on the face as that was cut."]}, "run_times": ["a search for a fragment's layers with the learned potential PET-MAD (113 atoms): 4,256 s on 16 vCPUs (AMD EPYC).", "anneals by molecular dynamics, and relaxations with a learned potential, and not DFT (100 atoms): 118 s on one shared H100.", "relaxations with a learned potential, and not DFT, 2 runs (100 to 101 atoms): 2 s each on one shared H100.", "rev-vdW-DF2 relaxation of a slab in our DFT code, 8 runs (100 to 101 atoms): 73 to 407 s each on 16 vCPUs (AMD EPYC, Intel Xeon).", "rev-vdW-DF2 single point on a slab in our DFT code, with a search for lower electronic states, 4 runs (100 to 101 atoms): 41 to 316 s each on 16 vCPUs (AMD EPYC, Intel Xeon).", "a search for a fragment's poses with the learned potential PET-MAD (85 atoms): 98 s on 16 vCPUs (AMD EPYC).", "a search for a fragment's poses among spectators with the learned potential PET-MAD (101 atoms): 762 s on 16 vCPUs (AMD EPYC).", "r²SCAN+rVV10 single point on a slab in our DFT code, with a search for lower electronic states, 2 runs (100 to 101 atoms): 146 to 231 s each on 16 vCPUs (AMD EPYC, Intel Xeon).", "optB88-vdW single point on a slab in our DFT code, with a search for lower electronic states, 2 runs (100 to 101 atoms): 52 to 82 s each on 16 vCPUs (AMD EPYC, Intel Xeon).", "RPBE single point on a slab in our DFT code, with a search for lower electronic states, 2 runs (100 to 101 atoms): 38 to 54 s each on 16 vCPUs (AMD EPYC, Intel Xeon).", "rev-vdW-DF2 force constants of an adsorbate by finite differences in our DFT code (101 atoms): 146 s on 16 vCPUs (Intel Xeon)."]}